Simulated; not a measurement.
{"material": "amorphous Fe₅₁P₂₃Co₁₈B₈", "nominal_atomic_percent": {"B": 8.0, "Co": 18.0, "Fe": 51.0, "P": 23.0}, "how_its_cells_were_made": "The learned potential PET-OMat-S 1.0 cooled 4 melts of about 100 atoms (starting temperature 2400 to 2600 K) at 65 to 72 K/ps, with its pressure corrected to DFT's, to 45% of their starting temperature, and then to 300 K in a few ps. VASP, in r²SCAN at one k-point, with collinear spin from a ferromagnetic start, then relaxed each glass's atoms and volume at 0 K. So fast a quench leaves more disorder than a real glass has, and the composition may really crystallise or unmix.", "cell": "Number 3 of 3. One cell's values scatter about the glass's.", "atoms_in_the_cell": {"B": 8, "Co": 18, "Fe": 52, "P": 24}, "structure": {"method": "A learned potential's quench, relaxed in r²SCAN by VASP.", "cubic_cell_side_angstrom": 10.416, "positions_angstrom": {"B": [[7.87, 3.32, 10.21], [6.6, 2.06, 10.39], [1.43, 8.84, 2.06], [3.62, 0.86, 6.48], [8.95, 4.07, 2.66], [5.15, 5.5, 9.08], [7.76, 7.05, 9.62], [8.97, 2.69, 5.41]], "Co": [[0.1, 1.38, 5.23], [0.74, 8.17, 7.9], [5.36, 10.17, 6.45], [2.1, 4.84, 5.66], [3.47, 0.98, 3.0], [2.68, 7.25, 4.58], [9.31, 5.94, 3.24], [3.52, 9.71, 4.89], [7.07, 2.64, 8.52], [1.87, 6.86, 2.18], [1.45, 10.1, 3.68], [4.44, 6.6, 2.58], [5.77, 3.52, 6.48], [6.4, 0.69, 1.33], [9.72, 9.27, 5.79], [4.44, 7.76, 6.39], [3.77, 9.12, 9.99], [0.54, 1.23, 8.77]], "Fe": [[10.08, 9.73, 1.71], [3.19, 1.27, 9.03], [8.96, 1.53, 7.23], [10.41, 3.81, 4.26], [8.27, 7.52, 1.24], [5.86, 8.56, 1.78], [6.93, 6.77, 3.21], [4.23, 5.33, 7.13], [1.47, 5.34, 7.92], [8.38, 0.8, 9.8], [5.94, 6.55, 0.31], [5.83, 9.93, 3.84], [7.49, 5.1, 8.84], [9.44, 2.94, 1.05], [0.32, 3.33, 6.67], [4.83, 3.25, 3.01], [0.67, 1.72, 2.64], [4.87, 1.62, 4.98], [3.51, 4.18, 9.25], [1.59, 2.78, 0.31], [6.73, 8.89, 9.83], [5.61, 0.58, 9.18], [2.05, 0.15, 0.96], [2.95, 4.8, 3.45], [6.77, 8.19, 5.66], [0.15, 8.09, 3.58], [8.13, 8.91, 3.41], [2.22, 2.37, 4.63], [3.59, 6.84, 8.89], [5.85, 4.06, 10.33], [7.79, 0.5, 5.12], [9.28, 8.71, 9.81], [7.58, 4.28, 4.38], [8.71, 2.21, 3.48], [3.6, 4.78, 1.11], [7.08, 3.08, 1.8], [6.2, 7.02, 8.11], [2.94, 9.61, 7.33], [8.58, 7.51, 7.51], [0.71, 4.46, 1.93], [8.22, 5.14, 0.87], [3.19, 2.86, 6.98], [0.26, 6.75, 5.84], [9.7, 3.73, 9.16], [7.47, 9.72, 7.6], [8.27, 3.93, 6.77], [9.75, 6.33, 9.5], [1.28, 8.13, 0.12], [3.43, 8.9, 2.49], [1.64, 5.58, 10.29], [4.25, 2.26, 0.67], [5.25, 5.73, 4.81]], "P": [[8.72, 7.33, 4.94], [1.58, 3.24, 8.61], [9.66, 0.1, 3.74], [1.65, 1.2, 6.8], [1.77, 9.76, 9.14], [6.63, 1.51, 6.73], [2.47, 6.96, 6.82], [9.72, 9.92, 7.96], [0.02, 1.1, 0.49], [6.52, 1.61, 3.36], [4.09, 3.81, 5.18], [1.5, 8.9, 5.69], [9.71, 5.44, 7.41], [5.03, 8.92, 8.22], [7.94, 9.7, 1.19], [3.46, 7.2, 0.68], [4.84, 7.98, 4.23], [6.71, 5.51, 6.51], [2.61, 2.9, 2.26], [4.41, 0.05, 1.1], [1.03, 5.82, 3.94], [4.92, 2.74, 8.49], [10.31, 6.55, 1.25], [5.97, 5.05, 2.11]]}}, "density": {"method": "The volume that VASP's r²SCAN gave after the learned potential's quench.", "known_error": "Against 31 measured amorphous metals it was 3% high on average, and its root-mean-square error in a change was 9%.", "g_per_cm3": 7.05}}